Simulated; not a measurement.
{"material": "Hf0.5Zr0.5O2 with Ba on 6.25% of the cation sites and Nb on 12.5% of the cation sites, stress-free", "series": ["Hf0.5Zr0.5O2 with 2 X on cation sites and 4 Nb on cation sites, in a cell of 32 formula units, stress-free: the element X changes", "Hf0.5Zr0.5O2 with n Ba on cation sites and 2n Nb on cation sites, in a cell of 32 formula units, stress-free: the number n changes", "Fluorite oxides with 2 Ba on cation sites and 4 Nb on cation sites, in a cell of 32 formula units, stress-free: the host changes"], "method": "Plane-wave PAW DFT in our DFT code, with static nuclei, in a neutral periodic cell of 32 formula units, Hf13Zr13Nb4Ba2O64. Structures were searched with the learned potential PET-MAD, which also proposed the steps, and relaxed on r²SCAN+rVV10's forces at the k-point (¼, ¼, ¼). Values in r²SCAN, PBEsol and LDA are each relaxed again in that functional, on its own lattice, and HSE06's are single points on the r²SCAN+rVV10 structures. Energies, gaps and charges are taken on four k-points that include Γ, after a search for lower electronic states, which also tries spin in the main method, and in the others if the gap is narrow. A gap is between the last filled and the first empty level there, a defect's included. The smooth cutoff is centred at 570 eV, or 510 eV in HSE06. The cell's edges are free and its angles held, but for the monoclinic phase's own. The polar phase's long axis is a, its polar and spacer layers alternate along b, and its polar axis is c. Space groups are those of the pure oxides. Each phase was tested for a plateau by relaxing its atoms further, towards 0.001 eV/Å, and then its cell if they moved, and any fall of over 0.5 meV per formula unit was kept. The cations are in one fixed quasi-random arrangement. Coordinations are Hoppe's effective ones, with their weighted bond lengths. The search for the tetragonal phase leans against forms in which Hf and Zr lose their eighth bond, and of two searches for a sevenfold phase, one that keeps it whole is preferred to one that half collapses. Two cells' levels are lined up by the mean electrostatic potential at their O atoms. There is no vibrational, surface or interface energy.", "known_errors": ["The checks against measurements give mean differences, for r²SCAN+rVV10 unless another method is named. Our marks were set beforehand. A value's is in brackets, and changes between compositions or stresses have to be within 50% of their size, with 80% going the right way.", "The polar phase's lattice constants, against measured ones of HfO2 with Ce, Y or Zr and of ZrO2: 0.6% off on 16 values (mark 1%). This met our marks.", "The HSE06 gap, against a film of Hf0.5Zr0.5O2: 6% too high on 1 value (mark 10%). This met our marks.", "The tetragonal phase's energy over the monoclinic's at 0 K, against the heats of that change in hot HfO2 and ZrO2: 28% too high on 2 values (mark 30%); the change is 98% off. This missed our marks.", "Whether the dopants with which one lab found a high remanent polarisation (Y, La, Sr, Ba, Nd, Sm and Er) favour polar over monoclinic HfO2, at 6.25%, more than those with a low one (Al, Ga, In, Mg, Co and Ni): 42 of 42 pairs go the right way. This met our marks. The order within either group wasn't tested.", "Which way HfO2's phases move with more Y, Sr, Ba, Mg or Ce, against experiment: 5 of 6 go the right way. This met our marks. The wrong one is Mg's.", "Other dopants weren't checked, nor the effects of vacancies or strain.", "VASP's r²SCAN+rVV10 differs by 6% on 23 energies (of 36 meV per formula unit on average).", "In undoped crystals, on 33 energies (of 47 meV per formula unit on average), the differences from the RPA are 6% for r²SCAN+rVV10, 33% for r²SCAN, 13% for PBEsol, 35% for LDA and 50% for HSE06.", "A doped cell's stress-free phases are searched twice, the second time harder. So a lower form may remain.", "Another quasi-random arrangement of the dopants changed 84 energies between phases by 24% on average, and 28 meV per formula unit at most."], "doubts": ["Some of these results are doubtful; see the notes after them."], "energy_over_the_polar_phase_meV_per_formula_unit": {"monoclinic (P2₁/c)": {"r²SCAN+rVV10": -41.7, "r²SCAN": -65.2, "PBEsol": -61.0, "LDA": -47.5, "HSE06": -85.4, "methods_agree_on_the_sign": "yes"}, "antipolar orthorhombic (Pbca)": {"r²SCAN+rVV10": -20.3, "r²SCAN": -16.0, "PBEsol": -17.2, "LDA": -19.5, "HSE06": -14.2, "methods_agree_on_the_sign": "yes"}, "tetragonal (P4₂/nmc)": {"r²SCAN+rVV10": 4.7, "r²SCAN": -6.0, "PBEsol": 1.1, "LDA": 10.2, "HSE06": -15.4, "methods_agree_on_the_sign": "no"}, "non-polar orthorhombic (Pbcn)": {"r²SCAN+rVV10": 14.0, "r²SCAN": -20.4, "PBEsol": 12.3, "HSE06": -46.6, "methods_agree_on_the_sign": "no among these, but there is no value in LDA"}}, "lowest_of_these": {"r²SCAN+rVV10": "monoclinic", "r²SCAN": "monoclinic", "PBEsol": "monoclinic", "LDA": "monoclinic", "HSE06": "monoclinic"}, "r²SCAN+rVV10_over_the_polar_phase_in_two_other_quasi_random_arrangements_searched_once_meV_per_formula_unit": [{"monoclinic": -27.8, "antipolar": -15.9, "tetragonal": 10.0}, {"antipolar": -13.8, "tetragonal": -1.1, "Pbcn": 34.9}], "changes": {"from": "Hf0.5Zr0.5O2, stress-free", "the monoclinic (P2₁/c) phase's energy over the polar phase's, in meV per formula unit": {"r²SCAN+rVV10": -2.8, "r²SCAN": -9.5, "PBEsol": -4.6, "LDA": -3.3, "HSE06": -19.8, "methods_agree_on_the_sign": "yes"}, "the antipolar orthorhombic (Pbca) phase's energy over the polar phase's, in meV per formula unit": {"r²SCAN+rVV10": -3.5, "r²SCAN": -3.0, "PBEsol": -3.2, "LDA": -3.6, "HSE06": -3.7, "methods_agree_on_the_sign": "yes"}, "the tetragonal (P4₂/nmc) phase's energy over the polar phase's, in meV per formula unit": {"r²SCAN+rVV10": -49.2, "r²SCAN": -62.4, "PBEsol": -49.4, "LDA": -29.0, "HSE06": -69.6, "methods_agree_on_the_sign": "yes"}, "the non-polar orthorhombic (Pbcn) phase's energy over the polar phase's, in meV per formula unit": {"r²SCAN+rVV10": -74.3, "r²SCAN": -66.9, "PBEsol": -73.2, "HSE06": -66.1, "methods_agree_on_the_sign": "yes among these, but there is no value in LDA"}, "the polar phase's gap, in eV": {"r²SCAN+rVV10": -1.67, "r²SCAN": -1.62, "PBEsol": -1.48, "LDA": -1.58, "HSE06": -1.78, "methods_agree_on_the_sign": "yes"}, "the polar phase's last filled and first empty levels, in eV": {"HSE06": [0.59, -1.19]}}, "phases": {"polar orthorhombic (Pca2₁)": {"search": "PET-MAD relaxed 51 starts, of which 51 kept this phase, and r²SCAN+rVV10 refined 3.", "r²SCAN+rVV10": {"a_b_c_A": [5.289, 5.078, 5.087], "volume_per_cation_site_A3": 34.16, "by_element": {"Nb": {"coordination": 6.3, "bond_A": 2.04, "bader_charge_e": 2.87}, "Hf": {"coordination": 6.6, "bond_A": 2.132, "bader_charge_e": 2.72}, "Zr": {"coordination": 6.6, "bond_A": 2.145, "bader_charge_e": 2.68}, "Ba": {"coordination": 6.8, "bond_A": 2.511, "bader_charge_e": 1.53}, "O": {"coordination": 3.2, "bond_A": 2.123, "bader_charge_e": -1.32}}, "mean_anion_shifts_from_fluorite_A": {"tetragonal_along_a": 0.37, "polar_along_c": 0.301, "antipolar_along_c": 0.304}, "rms_shift_from_the_pure_phase_A": 0.19}, "r²SCAN": {"a_b_c_A": [5.311, 5.093, 5.106]}, "PBEsol": {"a_b_c_A": [5.28, 5.074, 5.081]}, "LDA": {"a_b_c_A": [5.23, 5.034, 5.035]}, "gap_eV": {"r²SCAN+rVV10": 2.91, "r²SCAN": 2.96, "PBEsol": 2.55, "LDA": 2.47, "HSE06": 3.94}}, "monoclinic (P2₁/c)": {"search": "PET-MAD relaxed 51 starts, of which 51 kept this phase, and r²SCAN+rVV10 refined 2.", "r²SCAN+rVV10": {"a_b_c_A": [5.423, 5.194, 5.151], "angles_deg": [90.0, 90.0, 98.2], "volume_per_cation_site_A3": 35.9, "by_element": {"Nb": {"coordination": 5.8, "bond_A": 2.006, "bader_charge_e": 2.87}, "Hf": {"coordination": 6.3, "bond_A": 2.114, "bader_charge_e": 2.72}, "Zr": {"coordination": 6.3, "bond_A": 2.131, "bader_charge_e": 2.68}, "Ba": {"coordination": 7.2, "bond_A": 2.529, "bader_charge_e": 1.55}, "O": {"coordination": 3.0, "bond_A": 2.109, "bader_charge_e": -1.32}}}, "r²SCAN": {"a_b_c_A": [5.442, 5.208, 5.165], "angles_deg": [90.0, 90.0, 98.3]}, "PBEsol": {"a_b_c_A": [5.31, 5.163, 5.208], "angles_deg": [90.0, 90.0, 98.8]}, "LDA": {"a_b_c_A": [5.239, 5.109, 5.182], "angles_deg": [90.0, 90.0, 98.8]}, "gap_eV": {"r²SCAN+rVV10": 3.22, "r²SCAN": 3.23, "PBEsol": 2.61, "LDA": 2.66, "HSE06": 4.32}, "last_filled_and_first_empty_levels'_shifts_from_the_polar_phase_eV": {"HSE06": [-0.22, 0.16]}}, "antipolar orthorhombic (Pbca)": {"search": "PET-MAD relaxed 51 starts, of which 51 kept this phase, and r²SCAN+rVV10 refined 2.", "r²SCAN+rVV10": {"a_b_c_A": [5.274, 5.042, 5.1], "volume_per_cation_site_A3": 33.91, "by_element": {"Nb": {"coordination": 6.2, "bond_A": 2.034, "bader_charge_e": 2.86}, "Hf": {"coordination": 6.7, "bond_A": 2.137, "bader_charge_e": 2.73}, "Zr": {"coordination": 6.7, "bond_A": 2.15, "bader_charge_e": 2.68}, "Ba": {"coordination": 7.0, "bond_A": 2.514, "bader_charge_e": 1.54}, "O": {"coordination": 3.2, "bond_A": 2.126, "bader_charge_e": -1.32}}}, "r²SCAN": {"a_b_c_A": [5.285, 5.057, 5.118]}, "PBEsol": {"a_b_c_A": [5.265, 5.037, 5.092]}, "LDA": {"a_b_c_A": [5.224, 4.999, 5.045]}, "gap_eV": {"r²SCAN+rVV10": 2.81, "r²SCAN": 2.81, "PBEsol": 2.44, "LDA": 2.43, "HSE06": 3.86}, "last_filled_and_first_empty_levels'_shifts_from_the_polar_phase_eV": {"HSE06": [0.02, -0.06]}}, "tetragonal (P4₂/nmc)": {"search": "PET-MAD relaxed 91 starts, of which 90 kept this phase, and r²SCAN+rVV10 refined 12.", "r²SCAN+rVV10": {"a_b_c_A": [5.313, 5.12, 5.124], "volume_per_cation_site_A3": 34.85, "by_element": {"Nb": {"coordination": 5.2, "bond_A": 1.964, "bader_charge_e": 2.85}, "Hf": {"coordination": 6.5, "bond_A": 2.13, "bader_charge_e": 2.73}, "Zr": {"coordination": 6.2, "bond_A": 2.139, "bader_charge_e": 2.69}, "Ba": {"coordination": 7.8, "bond_A": 2.549, "bader_charge_e": 1.56}, "O": {"coordination": 3.0, "bond_A": 2.109, "bader_charge_e": -1.33}}, "rms_shift_from_the_pure_phase_A": 0.35, "share_of_Hf_and_Zr_with_eight_bonds_of_those_that_vacancies_allow": 0.35}, "r²SCAN": {"a_b_c_A": [5.403, 5.11, 5.164]}, "PBEsol": {"a_b_c_A": [5.296, 5.118, 5.117]}, "LDA": {"a_b_c_A": [5.232, 5.079, 5.079]}, "gap_eV": {"r²SCAN+rVV10": 3.33, "r²SCAN": 3.43, "PBEsol": 2.95, "LDA": 2.87, "HSE06": 4.4}, "last_filled_and_first_empty_levels'_shifts_from_the_polar_phase_eV": {"HSE06": [-0.3, 0.17]}}, "non-polar orthorhombic (Pbcn)": {"search": "PET-MAD relaxed 51 starts, of which 51 kept this phase, and r²SCAN+rVV10 refined 5.", "r²SCAN+rVV10": {"a_b_c_A": [5.658, 4.97, 5.229], "volume_per_cation_site_A3": 36.76, "by_element": {"Nb": {"coordination": 5.5, "bond_A": 1.985, "bader_charge_e": 2.88}, "Hf": {"coordination": 5.9, "bond_A": 2.097, "bader_charge_e": 2.73}, "Zr": {"coordination": 5.7, "bond_A": 2.092, "bader_charge_e": 2.69}, "Ba": {"coordination": 7.1, "bond_A": 2.572, "bader_charge_e": 1.57}, "O": {"coordination": 2.7, "bond_A": 2.076, "bader_charge_e": -1.33}}}, "r²SCAN": {"a_b_c_A": [5.706, 4.968, 5.253]}, "PBEsol": {"a_b_c_A": [5.659, 4.963, 5.223]}, "gap_eV": {"r²SCAN+rVV10": 3.53, "r²SCAN": 3.52, "PBEsol": 3.13, "HSE06": 4.59}, "last_filled_and_first_empty_levels'_shifts_from_the_polar_phase_eV": {"HSE06": [-0.58, 0.07]}}}, "r²SCAN+rVV10_structure_of_the_polar_phase": {"cell_A": [[10.579, 0.0, 0.0], [0.0, 10.157, 0.0], [0.0, 0.0, 10.175]], "fractional_positions": {"Nb": "0.0113 0.0097 0.0037; 0.5198 0.5111 0.5020; 0.4773 0.7437 0.7500; 0.7310 0.5191 0.2387", "Hf": "0.0160 0.0057 0.4992; 0.9780 0.2412 0.7501; 0.0161 0.5061 0.5028; 0.9853 0.7377 0.2484; 0.2644 0.2365 0.5107; 0.2634 0.7428 0.4985; 0.4812 0.2429 0.7552; 0.5158 0.5204 0.9933; 0.4862 0.7475 0.2555; 0.7337 0.0074 0.7493; 0.7627 0.2407 0.9955; 0.7654 0.2370 0.4996; 0.7693 0.7484 0.9959", "Zr": "0.9865 0.2394 0.2540; 0.0110 0.5068 0.9969; 0.9873 0.7394 0.7461; 0.2377 0.0157 0.2500; 0.2332 0.0075 0.7533; 0.2603 0.2335 0.0035; 0.2300 0.5047 0.7540; 0.2587 0.7444 0.0070; 0.5175 0.0067 0.9984; 0.5123 0.0105 0.4991; 0.7385 0.0003 0.2540; 0.7335 0.5068 0.7493; 0.7671 0.7396 0.4983", "Ba": "0.2500 0.4950 0.2449; 0.4998 0.2519 0.2429", "O": "0.1207 0.1270 0.1160; 0.1153 0.1434 0.3780; 0.1307 0.1437 0.6301; 0.1030 0.1353 0.8770; 0.0346 0.4024 0.1683; 0.1725 0.4008 0.4676; 0.0543 0.4141 0.6959; 0.1805 0.4105 0.9398; 0.1122 0.6578 0.1139; 0.1073 0.6500 0.3848; 0.1362 0.6422 0.6265; 0.1142 0.6445 0.8722; 0.0590 0.9115 0.1741; 0.1787 0.9085 0.4349; 0.0660 0.9081 0.6788; 0.1809 0.9154 0.9346; 0.3720 0.0665 0.1092; 0.3626 0.1004 0.3894; 0.3848 0.1052 0.6317; 0.3668 0.1091 0.8715; 0.2746 0.2729 0.1890; 0.4241 0.3602 0.4694; 0.3093 0.3313 0.7014; 0.4343 0.3436 0.9487; 0.4027 0.6379 0.1088; 0.3903 0.6124 0.3977; 0.3912 0.6089 0.6347; 0.3613 0.6086 0.8742; 0.3050 0.8306 0.1980; 0.4288 0.8449 0.4326; 0.3149 0.8362 0.6813; 0.4302 0.8417 0.9123; 0.6551 0.1184 0.1121; 0.6338 0.1293 0.3899; 0.6302 0.1408 0.6322; 0.6160 0.1494 0.8757; 0.5627 0.4657 0.1845; 0.6716 0.4099 0.4306; 0.5616 0.4149 0.6830; 0.6813 0.4155 0.9313; 0.6469 0.6623 0.1212; 0.6224 0.6398 0.3722; 0.6303 0.6417 0.6215; 0.6085 0.6524 0.8659; 0.5652 0.9079 0.1805; 0.6758 0.8959 0.4266; 0.5622 0.8959 0.6831; 0.6839 0.9070 0.9215; 0.8898 0.1137 0.1190; 0.8705 0.1027 0.3741; 0.8807 0.1053 0.6239; 0.8631 0.1001 0.8756; 0.7868 0.3467 0.1850; 0.9250 0.3405 0.4316; 0.8091 0.3368 0.6806; 0.9242 0.3381 0.9249; 0.8732 0.6004 0.1256; 0.8602 0.6022 0.3691; 0.8833 0.6050 0.6238; 0.8624 0.6135 0.8736; 0.8224 0.8415 0.1726; 0.9284 0.8428 0.4262; 0.8159 0.8411 0.6800; 0.9402 0.8484 0.9330"}}, "notes_on_the_results": {"doubts": ["The cell that is listed as the monoclinic phase is strongly distorted, and lies 28% of the way to the tetragonal phase.", "The cell that is listed as tetragonal is so only on average. It has distorted with the cell's own period, and only 35% of the Hf and Zr that could have eight bonds keep them. An undistorted tetragonal phase would lie higher.", "In LDA, the Pbcn phase relaxed to a structure nearer to the polar phase. It ended 0.25 Å rms from the pure polar phase, with 2 atoms over 0.7 Å from its sites, and 15% of the way to the tetragonal phase."]}, "run_times": ["one phase's search with PET-MAD, and its r²SCAN+rVV10 relaxations in our DFT code, 20 runs (96 atoms): 125 to 1,332 s each on 8 vCPUs (AMD EPYC, AMD EPYC 9755, Intel Xeon).", "tighter r²SCAN+rVV10 relaxations of the phases in our DFT code, 13 runs (96 atoms): 58 to 343 s each on 8 vCPUs (AMD EPYC 9755).", "r²SCAN+rVV10 single points in our DFT code, with a search for lower electronic states and Bader charges (96 atoms): 2,134 s on 8 vCPUs (AMD EPYC 9755).", "the phases, bands and saddle relaxed again in r²SCAN, in our DFT code, with steps from PET-MAD (96 atoms): 2,769 s on 8 vCPUs (AMD EPYC 9755).", "tighter r²SCAN relaxations of the phases in our DFT code (96 atoms): 392 s on 8 vCPUs (AMD EPYC 9755).", "r²SCAN single points in our DFT code, with a search for lower electronic states (96 atoms): 808 s on 8 vCPUs (AMD EPYC 9755).", "the phases, bands and saddle relaxed again in PBEsol, in our DFT code, with steps from PET-MAD (96 atoms): 2,095 s on 8 vCPUs (AMD EPYC 9755).", "tighter PBEsol relaxations of the phases in our DFT code (96 atoms): 365 s on 8 vCPUs (AMD EPYC 9755).", "PBEsol single points in our DFT code, with a search for lower electronic states (96 atoms): 273 s on 8 vCPUs (AMD EPYC 9755).", "the phases, bands and saddle relaxed again in LDA, in our DFT code, with steps from PET-MAD (96 atoms): 3,347 s on 8 vCPUs (AMD EPYC 9755).", "tighter LDA relaxations of the phases in our DFT code (96 atoms): 205 s on 8 vCPUs (AMD EPYC 9755).", "LDA single points in our DFT code, with a search for lower electronic states (96 atoms): 149 s on 8 vCPUs (AMD EPYC 9755).", "HSE06 single points in our DFT code, with a search for lower electronic states, 2 runs (96 atoms): 76 to 83 s each on one H100.", "r²SCAN+rVV10 single points in our DFT code, with a search for lower electronic states, 3 runs (96 atoms): 215 to 304 s each on 8 vCPUs (AMD EPYC 9755, Intel Xeon 6975P-C)."]}